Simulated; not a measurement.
{"formula": "Au2InGeTe4", "space_group": "I-4", "property": "electric field gradients and quadrupole couplings", "method": {"name": "r²SCAN+rVV10", "program": "dft", "known_error": "These runs use's own PAW data, which differ from the ground state's."}, "notes": ["The gradients are for atoms at rest. Vzz is the tensor's principal value of largest size. A coupling is the size of eQVzz/h, for the isotope's tabulated quadrupole moment Q (Stone, IAEA, INDC(NDS)-0833, 2021). A site's number counts its element's sites in the structure's order.", "Spin–orbit coupling is left out, which can move the gradients at and beside Au, In and Te. In our tests it moved some heavy elements' by next to nothing, and Bi's in Bi₂Se₃ by over half."], "caution": "Some of these results are doubtful; see the notes after them.", "values": {"sites": {"Au1": {"Vzz_1e21_V_per_m2": 0.04, "asymmetry": 0.0, "Vzz_axis": "along c", "isotope": "197Au", "quadrupole_coupling_size_MHz": 0.56, "highest_NQR_line_MHz": 0.28}, "Au2": {"Vzz_1e21_V_per_m2": 1.86, "asymmetry": 0.0, "Vzz_axis": "along c", "isotope": "197Au", "quadrupole_coupling_size_MHz": 24.6, "highest_NQR_line_MHz": 12.3}, "In": {"Vzz_1e21_V_per_m2": 0.1, "asymmetry": 0.0, "isotope": "115In", "quadrupole_coupling_size_MHz": 1.88, "highest_NQR_line_MHz": 0.313}, "Ge": {"Vzz_1e21_V_per_m2": -0.41, "asymmetry": 0.0, "isotope": "73Ge", "quadrupole_coupling_size_MHz": 1.94, "highest_NQR_line_MHz": 0.323}, "Te": {"Vzz_1e21_V_per_m2": -18.7, "asymmetry": 0.92}}}, "structure": {"cell": {"a": 6.385, "c": 12.653}, "sites": [["Au", "2a", 0, 0, 0], ["Au", "2c", 0, 0.5, 0.25], ["In", "2b", 0, 0, 0.5], ["Ge", "2d", 0, 0.5, 0.75], ["Te", "8g", 0.2401, 0.2463, 0.1273]], "relaxed_in": "r²SCAN+rVV10", "starting_structure": "a calculated one from the Alexandria database"}, "ground_state": {"method": "r²SCAN+rVV10", "program": "dft", "energy_above_hull_meV_per_atom": 133, "magnetic_order": "none"}, "notes_on_the_results": {"notes": ["At Au1, a coarser mesh of k-points changes the gradient by 26%.", "By Löwdin's projections in the DFT code, Au1's d orbitals hold 9.78 electrons, and dxy + dx²−y² − (dxz + dyz)/2 − dz² is 0.00, with z along the axis of Vzz; Au2's d orbitals hold 9.78 electrons, and dxy + dx²−y² − (dxz + dyz)/2 − dz² is +0.02, with z along the axis of Vzz. These counts move charge from anions to cations, so they compare only between sites with like neighbours, and to about 0.03 electron. A positive imbalance makes Vzz more positive, but uneven p orbitals, which aren't counted, often outweigh it.", "The gradient at Au1 and Au2 is less sure than the known error says. Those of linear gold(I) were 11 to 38% too small, and those of square-planar gold(III) up to 1.9 mm/s off, most of all where the measured one is near zero.", "At In, Ge and Te, a coarser mesh of k-points may change the gradient by up to a quarter, or by 0.04 × 10²¹ V/m² where it is small.", "Where the asymmetry is near 1, Vzz's sign and axis say little."]}, "run_times": {"this_property": ["r²SCAN+rVV10 single point with electric field gradients (8 atoms, 1,600 k-points): 2.3 min on 4 vCPUs (Intel Xeon).", "r²SCAN+rVV10 single point with electric field gradients on a coarser k-mesh as a check (8 atoms, 800 k-points): 2.8 min on 4 vCPUs (Intel Xeon).", "r²SCAN+rVV10 single point (8 atoms, 432 k-points): 23 s on 16 vCPUs (AMD EPYC).", "Together these used 26 vCPU-minutes."]}}